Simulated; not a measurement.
{"fragment": "WI3", "formula": "WI3", "face": "tetragonal WSi₂(112)", "about": "Part of a network of reactions for the thermal atomic layer deposition of WSi2 on itself. The slab was cut from the crystal at rev-vdW-DF2's lattice (a = 3.226, c = 7.858 Å), and is 8.4 Å thick, with its lowest 57% of atoms held and Si outermost. In rev-vdW-DF2 it had the lowest surface energy of 19 endings of 9 low-index faces that aren't polar, each in its smallest cell, at chemical potentials midway between those of the film's equilibria with its two neighbouring solids. In rev-vdW-DF2's tests of this slab with Cl, CO and an adatom, a finer k-mesh than the energies' moved an energy of adsorption by up to 0.005 eV (0.3%), a wider cell (where the site was the same) by 0.04 eV (2.4%), and more held layers by 0.09 eV (5.5%), where the percentages are of those energies' mean size. Its outer atoms shift off their symmetric places, in patterns that lie within 0.02 eV a cell of one another. The film is taken to be this form of the crystal, though it may grow in another, or be amorphous.", "method": "Plane-wave PAW DFT. rev-vdW-DF2 made the structures and vibrations, from starts that learned potentials proposed, and r²SCAN+rVV10, optB88-vdW and RPBE are single points on those structures. optB88-vdW is close kin to rev-vdW-DF2, so their agreement shows little, and RPBE has no dispersion, so it binds large fragments too weakly. A star marks what is adsorbed. Each fragment is alone in its cell on a clean face, where a film that grows is crowded and rough. Energies are electronic, with no zero-point energy unless they say so. The slab is W24Si60, with its lowest 48 atoms held, in a cell of 1.24 nm² by 25 Å, with a dipole correction. Its k-mesh is 2×2 shifted for structures and 3×3 for energies, which are extrapolated from a Gaussian smearing of 0.2 eV. Each energy had a search for lower electronic states. rev-vdW-DF2's also tested for a magnet, and the other methods have spin only where it found one. Free molecules and solids were relaxed in rev-vdW-DF2 too, in cells and meshes of their own, and each method has one cutoff for them and the slab. Atoms count as bonded within 1.22 times the sum of their covalent radii plus 0.1 Å, and hollows of different stacking aren't told apart. Wavenumbers are with the slab held still, so by the reduced mass the stretch of a bond to one of its atoms is too low, by up to about half where that atom is much the lighter.", "search": "The learned potential PET-MAD relaxed 112 starts, which were made by docking it at random sites. It then tried 64 changes to the lowest. Another learned potential relaxed 144 more starts. DFT relaxed 2 of the proposed structures.", "known_errors": ["Against 9 binding energies of H, O and small molecules on Ru, Rh and Ir, derived from measurements, the mean absolute error was 0.33 eV (29% of the mean size) in rev-vdW-DF2, 0.49 (43%) in r²SCAN+rVV10, 0.33 (29%) in optB88-vdW and 0.29 (25%) in RPBE. In rev-vdW-DF2, all of them were too strong. RPBE's error is mostly that of NH₃ and two alkanes, which it binds too weakly or not at all. In rev-vdW-DF2, 7 differences between them of over 0.2 eV (0.61 on average) were 25% off, and 100% had the right sign. So rev-vdW-DF2 missed our pass mark (0.2 eV and 25%, with differences under 50% off and 85% right in sign). Trends between faces are barely tested. No measured case had a halogen, a precursor or a large ligand, or was on Mo or a compound.", "In all 26 whole reactions that were checked against tabulated enthalpies (of metal halides, carbonyls and RuO₄), all four methods put the way from the gaseous precursor to the film too far uphill, by a mean 1.6 to 1.9 eV a molecule (47% to 57% of the mean size). Their spread doesn't show this error, and how it's shared among the steps is unknown.", "A random 75 early fragments were searched again, about three times as hard and from another seed. In rev-vdW-DF2 that found a state over 0.1 eV lower (3% of a mean formation energy) in 6 of them, by at most 0.8 eV. The larger ones among them had had about 50 to 65 starts on PET-MAD, where later ones have 112."], "first_starts_that_became_something_else_on_PET-MAD": {"WI2* + I*": 1}, "adsorption_energy_eV": {"reaction": "WI3(g) → WI3*", "unpaired_electrons_in_the_gas": 3, "rev-vdW-DF2": -6.09, "r²SCAN+rVV10": -6.11, "optB88-vdW": -5.88, "RPBE": -4.44, "range": "1.67 eV, 30% of their mean size (0.23 eV without RPBE)", "signs": "agree"}, "formation_energy_eV": {"reaction": "W(solid) + 3 HI(g) → WI3* + 1.5 H2(g)", "rev-vdW-DF2": -4.2, "r²SCAN+rVV10": -4.5, "optB88-vdW": -4.28, "RPBE": -3.05, "range": "1.45 eV, 36% of their mean size (0.30 eV without RPBE)", "signs": "agree"}, "desorption": {"about": "Whole, by detailed balance with an ideal gas, assuming that every collision sticks with no barrier, on 15 sites a nm². It may react sooner. The adsorbate's atoms vibrate harmonically on a rigid slab, with imaginary modes and those under 50 cm⁻¹ raised to that, which understates the entropy of what is loosely bound.", "°C": [200, 300, 400], "rev-vdW-DF2_zero_point_change_on_adsorbing_eV": 0.02, "free_energy_of_adsorption_at_10_Pa_eV": {"rev-vdW-DF2": [-4.58, -4.28, -3.98], "r²SCAN+rVV10": [-4.6, -4.3, -4.0], "optB88-vdW": [-4.36, -4.06, -3.77], "RPBE": [-2.92, -2.62, -2.33]}, "log10_rate_constant_per_s": {"rev-vdW-DF2": [-45.2, -34.1, -26.3], "r²SCAN+rVV10": [-45.5, -34.3, -26.5], "optB88-vdW": [-43.0, -32.2, -24.7], "RPBE": [-27.6, -19.6, -14.0], "range": [17.9, 14.7, 12.5], "range_without_RPBE": [2.5, 2.1, 1.8]}}, "in_rev-vdW-DF2": {"bonded": "W to 5 Si and 2 W; I to 1 Si (×3)", "bonds_to_the_slab_Å": {"W1–Si(s)": [2.49, 2.51, 2.53, 2.53, 2.62], "W1–W(s)": [3.2, 3.2], "I2–Si(s)": [2.59], "I3–Si(s)": [2.96], "I4–Si(s)": [2.59]}, "own_bonds_Å": {"W1–I2": 3.01, "W1–I3": 2.9, "W1–I4": 3.0}, "bader_charge_e": -0.79, "bader_charges_e": {"W1": 0.34, "I2": -0.38, "I3": -0.38, "I4": -0.38}, "work_function_eV": {"clean": 4.63, "with_it": 4.88}, "d_band_centre_of_the_bonded_atoms_when_clean_eV": -0.31, "largest_move_of_a_slab_atom_Å": 0.3, "wavenumbers_cm-1": "17 35 39 57 62 77 99 115 118 141 148 176", "poses_and_their_eV_above_it_on_the_structures_mesh": [["W to 5 Si and 2 W; I to 1 Si (×3)", 0.0], ["W to 5 Si and 2 W; I to 1 Si (×2); I to 1 Si and 1 W", 0.55]], "structure_Å": "W1 0.00 0.00 0.73; I2 -2.22 0.66 2.65; I3 1.55 1.69 2.50; I4 0.74 -2.18 2.64; Si(s) -0.04 -0.03 -1.80; W(s) 2.43 -0.79 -1.20; W(s) -0.81 2.42 -1.21; Si(s) -1.64 -1.65 -0.47; Si(s) 1.55 1.54 -0.45; Si(s) 0.76 -2.32 0.06; Si(s) -2.30 0.75 0.06"}, "run_times": ["a search for a fragment's poses with the learned potential PET-MAD (88 atoms): 986 s on 16 vCPUs (Intel Xeon).", "relaxations with a learned potential, and not DFT (88 atoms): 11 s on one shared H100.", "rev-vdW-DF2 relaxation of a slab, 3 runs (84 to 88 atoms): 26 to 393 s each on 16 vCPUs (AMD EPYC, Intel Xeon).", "rev-vdW-DF2 single point on a slab, with a search for lower electronic states, 3 runs (84 to 88 atoms): 16 to 214 s each on 16 vCPUs (AMD EPYC).", "r²SCAN+rVV10 single point on a slab, with a search for lower electronic states, 2 runs (84 to 88 atoms): 82 to 208 s each on 16 vCPUs (AMD EPYC, Intel Xeon).", "optB88-vdW single point on a slab, with a search for lower electronic states, 2 runs (84 to 88 atoms): 29 to 37 s each on 16 vCPUs (AMD EPYC).", "RPBE single point on a slab, with a search for lower electronic states, 2 runs (84 to 88 atoms): 19 to 30 s each on 16 vCPUs (AMD EPYC).", "rev-vdW-DF2 force constants of an adsorbate by finite differences in the DFT code (88 atoms): 532 s on 16 vCPUs (Intel Xeon)."]}